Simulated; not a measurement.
{"formula": "V3Ga", "space_group": "Fm-3m", "property": "band gap", "method": {"name": "HSE06, without phonons or spin–orbit coupling", "program": "dft", "known_error": "In our tests on 44 magnetic insulators of 3d metals, HSE06 missed the measured gap, mostly an edge of absorption, by 0.7 eV on average, and was usually too wide."}, "notes": ["HSE06's band edges were sought on its k-mesh, at points where the ground state's bands lie at or near their edges, and where its own levels pointed to a narrower gap. So a place that symmetry doesn't fix is usually taken from those bands, and is only rough.", "HSE06 can open a false gap in a magnetic chalcogenide, pnictide or intermetallic compound of V, Cr, Fe, Co or Ni that is really a metal, or make a real gap far too wide: in one of our tests three times the measured one.", "Coordinates of k are in the reciprocal axes of the conventional cell.", "The remaining notes are on the crystal's structure and ground state.", "r²SCAN can choose the wrong magnetic order, or give one to a crystal that really has none."], "caution": "The crystal's structure or ground state is in some doubt; see the notes after the results.", "structure": {"cell": {"a": 6.066}, "sites": [["V", "4a", 0, 0, 0], ["V", "8c", 0.25, 0.25, 0.25], ["Ga", "4b", 0.5, 0.5, 0.5]], "relaxed_in": "r²SCAN", "starting_structure": "a calculated one from the Open Quantum Materials Database"}, "values": {"band_gap_eV": 0.79, "gap_type": "direct", "valence_top_at": "near k = (0.57, 0.57, 0)", "conduction_bottom_at": "near k = (0.57, 0.57, 0)", "least_direct_gap_eV": 0.79}, "measured": ["Measured on V3Ga (Pm-3n): band gap 0 eV (a metal, no gap).", "Measured on V3Ga (phase not stated): band gap 0 eV (a metal, no gap).", "Measured on V3Ga (β, Cr3Si type, Pm-3n): band gap 0 eV (a metal, no gap)."], "ground_state": {"method": "r²SCAN", "program": "dft", "energy_above_hull_meV_per_atom": 0, "band_gap_eV": 0.28, "magnetic_order": "antiferromagnetic"}, "notes_on_the_results": {"notes": ["The remaining notes are on the crystal's structure and ground state.", "Calculated moments can open a gap as narrow as this crystal's in one that is really a metal, as r²SCAN's do in TaSe₂, though a real gap may also be wider."]}, "run_times": {"this_property": ["HSE06 single point with band energies, 3 runs (4 atoms, 5×5×5 k-mesh, spin-polarised): from 12 s (bands at 3 k-points) to 18 s (bands at 11 k-points) on 16 vCPUs (Intel Xeon), summing to 44 s.", "HSE06 single point (4 atoms, 5×5×5 k-mesh, spin-polarised): 10 s on 16 vCPUs (Intel Xeon).", "Together these used 14 vCPU-minutes."]}}